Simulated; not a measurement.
{"formula": "Pt7Zn3", "space_group": "C2/m", "property": "electric field gradients and quadrupole couplings", "method": {"name": "r²SCAN", "program": "dft", "known_error": "These runs use's own PAW data, which differ from the ground state's."}, "notes": ["The gradients are for atoms at rest. Vzz is the tensor's principal value of largest size. A coupling is the size of eQVzz/h, for the isotope's tabulated quadrupole moment Q (Stone, IAEA, INDC(NDS)-0833, 2021). A site's number counts its element's sites in the structure's order.", "Spin–orbit coupling is left out, which can move the gradients at and beside Pt. In our tests it moved some heavy elements' by next to nothing, and Bi's in Bi₂Se₃ by over half."], "caution": "Some of these results are doubtful; see the notes after them.", "structure": {"cell": {"a": 14.013, "b": 3.935, "c": 5.494, "beta": 104.07}, "sites": [["Pt", "2a", 0, 0, 0], ["Pt", "4i", 0.2026, 0, 0.6108], ["Pt", "4i", 0.3947, 0, 0.1904], ["Pt", "4i", 0.4017, 0, 0.6926], ["Zn", "2c", 0, 0, 0.5], ["Zn", "4i", 0.1966, 0, 0.1065]], "relaxed_in": "r²SCAN", "starting_structure": "a calculated one from the Alexandria database"}, "values": {"sites": {"Pt1": {"Vzz_1e21_V_per_m2": -7.95, "asymmetry": 0.81, "Vzz_axis": "along b"}, "Pt2": {"Vzz_1e21_V_per_m2": 11.4, "asymmetry": 0.32, "Vzz_axis": "at 48° to its shortest bond (to Zn)"}, "Pt3": {"Vzz_1e21_V_per_m2": -9.4, "asymmetry": 0.81, "Vzz_axis": "at 82° to its shortest bond (to Zn)"}, "Pt4": {"Vzz_1e21_V_per_m2": -6.35, "asymmetry": 0.15, "Vzz_axis": "at 67° to its shortest bond (to Pt)"}, "Zn1": {"Vzz_1e21_V_per_m2": -0.62, "asymmetry": 0.12, "isotope": "67Zn", "quadrupole_coupling_size_MHz": 1.81, "highest_NQR_line_MHz": 0.543}, "Zn2": {"Vzz_1e21_V_per_m2": -1.75, "asymmetry": 0.73, "isotope": "67Zn", "quadrupole_coupling_size_MHz": 5.16, "highest_NQR_line_MHz": 1.43}}}, "ground_state": {"method": "r²SCAN", "program": "dft", "energy_above_hull_meV_per_atom": 7, "magnetic_order": "none"}, "notes_on_the_results": {"notes": ["By Löwdin's projections in the DFT code, Pt1's d orbitals hold 9.08 electrons, and dxy + dx²−y² − (dxz + dyz)/2 − dz² is +0.12, with z along the axis of Vzz; Pt2's d orbitals hold 9.15 electrons, and dxy + dx²−y² − (dxz + dyz)/2 − dz² is −0.07, with z along the axis of Vzz; Pt3's d orbitals hold 9.14 electrons, and dxy + dx²−y² − (dxz + dyz)/2 − dz² is +0.11, with z along the axis of Vzz. These counts move charge from anions to cations, so they compare only between sites with like neighbours, and to about 0.03 electron. A positive imbalance makes Vzz more positive, but uneven p orbitals, which aren't counted, often outweigh it.", "The gradient at Pt1, Pt2, Pt3 and Pt4 is what is left of large parts that cancel.", "At Zn1 and Zn2, a coarser mesh of k-points may change the gradient by up to a quarter, or by 0.04 × 10²¹ V/m² where it is small.", "We haven't compared a gradient at Pt1, Pt2, Pt3 and Pt4 with measurement, so the known error doesn't cover it.", "Where the asymmetry is near 1, Vzz's sign and axis say little."]}, "run_times": {"this_property": ["r²SCAN single point with electric field gradients (10 atoms, 3,000 k-points): 96 s on 16 vCPUs (Intel Xeon).", "r²SCAN single point with electric field gradients on a coarser k-mesh as a check (10 atoms, 1,440 k-points): 47 s on 16 vCPUs (Intel Xeon).", "r²SCAN single point (10 atoms, 648 k-points): 22 s on 16 vCPUs (AMD EPYC).", "Together these used 44 vCPU-minutes."]}}